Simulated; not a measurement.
{"title": "H₂(g) + Cl* → H* + HCl(g), at a surface Si atom on Cl-covered Si(001)-2×1, strained by +3.0% in its plane", "sort": "exchange with a surface group", "process": "epitaxy on Si from the vapour, or its doping, pretreatment or contamination", "equation": "H₂(g) + Cl* → H* + HCl(g)", "surface": "Cl-covered Si(001)-2×1, strained by +3.0% in its plane: rows of dimers, eight to a cell. Each dangling bond bears Cl. The site is a surface Si atom. In the equation, * marks a group on the surface.", "molecules": ["hydrogen"], "series": [{"series": "exchange with a surface group, as the strain changes (reaction: H₂(g) + Cl* → H* + HCl(g); crystal: Si; face: (001)-2×1; cover of the other sites: Cl; at a surface Si atom)", "what_changes": "the strain", "here": "strained by +3.0% in its plane"}, {"series": "exchange with a surface group, as the reaction changes (crystal: Si; face: (001)-2×1; cover of the other sites: Cl; strain: strained by +3.0% in its plane; at a surface Si atom)", "what_changes": "the reaction", "here": "H₂(g) + Cl* → H* + HCl(g)"}], "method": {"slab": "The slab has 7 atomic layers, and was built, before its strain, at the bulk's r²SCAN+rVV10 lattice constants. Its lowest two layers are held, as is the underside's ending of H. The top's reconstruction and cover were chosen, and weren't tested against others. For this record DFT relaxed all but the 64 held atoms of the slab's 160 (Si₁₁₂H₃₂Cl₁₆), in a periodic cell of 15.84 by 15.84 Å at 90° (2.51 nm²) that is 30 Å high.", "dft": "Plane-wave PAW DFT in our DFT code, with a cutoff of 510 eV (around which the plane waves fade out), the single k-point (0.25, 0.25), Gaussian smearing of 0.02 eV and a dipole correction. Each gas is one molecule in a box, at the same cutoff. Structures were converged on r²SCAN+rVV10's own forces, to 0.03 eV/Å unless a doubt says otherwise, by our optimiser, in which a learned potential only chooses the next point. Each energy is then a single point with a search for lower electronic states, magnetic ones included. The values in HSE06-D3(BJ), rev-vdW-DF2, RPBE and ωB97M-V are such single points on r²SCAN+rVV10's structures, and not those methods' own minima or saddles. RPBE has no dispersion term, so can put a state that dispersion binds, as it does a large adsorbed molecule, far too high. The values on a finer k-mesh are single points on the same structures. VASP 6.6.1 repeated r²SCAN+rVV10's single points, with its own PAW datasets and a cutoff of 600 eV.", "search": "Paths were searched with the potential PET-MAD (PET-MAD-S 1.6, learned from r²SCAN without spin), with D3(BJ) added. From 1 choice of reacting atoms it relaxed 112 poses with the bonds half made, tried to climb from 16 of them to saddles, and drove the bonds from 10 other starts, and found 26 paths, repeats included. One of the lowest paths was then tried in DFT. Each saddle has a negative curvature in DFT, and was followed down on both sides. A lower path, or another reaction altogether, may exist. Any barrier between the gas and the path's start wasn't searched for in DFT.", "clusters": "A value “on a cluster” is the slab's in ωB97M-V, plus the named method's less ωB97M-V's on H11ClSi4, which is cut from each structure around the reacting atoms, with H on its 9 cut bonds. A gas is its own cluster. Those runs are our DFT code's, all-electron and scalar-relativistic, with the functionals in x2c-TZVPPall with added diffuse functions, and with no counterpoise correction. CCSD(T) is on restricted Hartree–Fock orbitals, with a frozen core and frozen natural orbitals, in x2c-TZVPPall, and MP2 adds the step to x2c-QZVPPall with diffuse functions, without extrapolating. Whatever the cluster leaves out, such as most of a molecule's binding by dispersion, stays the hybrid's. As a test of the cut, the change from r²SCAN+rVV10 to ωB97M-V in the barrier differs by 0.06 eV between cluster and slab, or 3% of that value.", "zero_point_terms": "They are harmonic, from the vibrations of 7 atoms at and around the reacting bonds, with all the others held. Each is for r²SCAN+rVV10's own states, and needn't suit a method whose value is between others.", "warnings": "The optimiser's points go through the program's interface for dynamics, which can warn of a trajectory's energy whenever the search jumps to an unrelated structure. A real change of electronic state at a given structure shows against its single point, and is then listed as a doubt."}, "known_errors": ["This sort of step hasn't been checked against measurements. Where 17 of our saddles' energies from the gas were set against experiments, mostly for small molecules on silicon and metals, r²SCAN+rVV10 was off by 0.38 eV on average (70% of their mean size), and too low in 16. On the same structures the error was 0.30 eV (55%) in rev-vdW-DF2, 0.28 eV (51%) in RPBE.", "In 94 random steps of this kind, a second search with two to four times the tries found a path more than 0.1 eV lower, or one with no barrier, in 6, where barriers averaged 1.0 eV. Six slower ones hadn't ended, and neither search can find a mechanism that wasn't among its routes.", "On our structures, mostly of non-metals, VASP's single points repeated 133 of r²SCAN+rVV10's barriers to 0.008 eV on average (1% of their mean size), and 159 reaction energies to 0.012 eV (1%). A finer k-mesh moved such values by under 0.01 eV on average (under 1%), and by 0.17 eV at most.", "Energies are electronic ones, extrapolated to no smearing, with no zero-point, thermal or entropy terms and no spin–orbit coupling. They hold for this slab and coverage, and the slab's size wasn't varied for this case."], "reacting_bonds": {"site_and_mechanism": "the two bonds swap partners", "bonds_to_form": ["H161–Si11", "H162–Cl159"], "bonds_to_break": ["H161–H162", "Si11–Cl159"]}, "outcome": "One saddle was found on the path.", "values": [{"quantity": "barrier", "definition": "The energy of the saddle less that of the path's start.", "eV": {"r²SCAN+rVV10": 1.87, "CCSD(T) on a cluster": 2.04, "HSE06-D3(BJ)": 1.87, "rev-vdW-DF2": 1.82, "RPBE": 2.2, "ωB97M-V": 1.96, "r²SCAN+rVV10 on a finer k-mesh": 1.87, "r²SCAN+rVV10 in VASP": 1.88}, "agreement": "The slab's 4 methods with dispersion span 0.14 eV, or 7% of r²SCAN+rVV10's value.", "zero_point_term_to_add_eV": {"r²SCAN+rVV10": 0.05}}, {"quantity": "saddle's energy from the gas", "definition": "The energy of the saddle less that of the reactants apart. It's negative where the saddle lies below the gas's level.", "eV": {"r²SCAN+rVV10": 1.84, "CCSD(T) on a cluster": 2.0, "HSE06-D3(BJ)": 1.83, "rev-vdW-DF2": 1.79, "RPBE": 2.22, "ωB97M-V": 1.92, "r²SCAN+rVV10 on a finer k-mesh": 1.84, "r²SCAN+rVV10 in VASP": 1.85}, "agreement": "The slab's 4 methods with dispersion agree on the sign, and span 0.13 eV, or 7% of r²SCAN+rVV10's value. RPBE, without dispersion, has the same sign as r²SCAN+rVV10.", "zero_point_term_to_add_eV": {"r²SCAN+rVV10": 0.08}}, {"quantity": "reverse barrier", "definition": "The energy of the saddle less that of the path's end.", "eV": {"r²SCAN+rVV10": 1.19, "CCSD(T) on a cluster": 1.43, "HSE06-D3(BJ)": 1.24, "rev-vdW-DF2": 1.14, "RPBE": 1.64, "ωB97M-V": 1.32, "r²SCAN+rVV10 on a finer k-mesh": 1.19, "r²SCAN+rVV10 in VASP": 1.21}, "agreement": "The slab's 4 methods with dispersion span 0.18 eV, or 15% of r²SCAN+rVV10's value.", "zero_point_term_to_add_eV": {"r²SCAN+rVV10": -0.02}}, {"quantity": "adsorption energy", "definition": "The energy of the path's start less that of the reactants apart. It's negative where the gas binds, before it reacts. Only places near the reacting sites were searched.", "eV": {"r²SCAN+rVV10": -0.03, "CCSD(T) on a cluster": -0.04, "HSE06-D3(BJ)": -0.05, "rev-vdW-DF2": -0.04, "RPBE": 0.01, "ωB97M-V": -0.04, "r²SCAN+rVV10 on a finer k-mesh": -0.03, "r²SCAN+rVV10 in VASP": -0.03}, "agreement": "The slab's 4 methods with dispersion agree on the sign, and span 0.02 eV.", "zero_point_term_to_add_eV": {"r²SCAN+rVV10": 0.03}}, {"quantity": "reaction energy", "definition": "The energy of the products apart less that of the reactants apart. It's negative where the step releases energy. The surface after was relaxed from this path's end, and may not be in its lowest form.", "eV": {"r²SCAN+rVV10": 0.79, "CCSD(T) on a cluster": 0.71, "HSE06-D3(BJ)": 0.76, "rev-vdW-DF2": 0.79, "RPBE": 0.53, "ωB97M-V": 0.74, "r²SCAN+rVV10 on a finer k-mesh": 0.79, "r²SCAN+rVV10 in VASP": 0.79}, "agreement": "The slab's 4 methods with dispersion agree on the sign, and span 0.05 eV, or 6% of r²SCAN+rVV10's value. RPBE, without dispersion, has the same sign as r²SCAN+rVV10.", "zero_point_term_to_add_eV": {"r²SCAN+rVV10": 0.08}}, {"quantity": "reaction energy before anything leaves", "definition": "The energy of the path's end less that of the reactants apart.", "eV": {"r²SCAN+rVV10": 0.65, "CCSD(T) on a cluster": 0.57, "HSE06-D3(BJ)": 0.59, "rev-vdW-DF2": 0.65, "RPBE": 0.58, "ωB97M-V": 0.6, "r²SCAN+rVV10 on a finer k-mesh": 0.65, "r²SCAN+rVV10 in VASP": 0.64}, "agreement": "The slab's 4 methods with dispersion agree on the sign, and span 0.06 eV, or 9% of r²SCAN+rVV10's value. RPBE, without dispersion, has the same sign as r²SCAN+rVV10.", "zero_point_term_to_add_eV": {"r²SCAN+rVV10": 0.11}}, {"quantity": "desorption energy of what leaves", "definition": "The energy of the products apart less that of the path's end. It includes the surface's relaxation afterwards, and no barrier to it was searched for.", "eV": {"r²SCAN+rVV10": 0.14, "CCSD(T) on a cluster": 0.14, "HSE06-D3(BJ)": 0.17, "rev-vdW-DF2": 0.14, "RPBE": -0.05, "ωB97M-V": 0.14, "r²SCAN+rVV10 on a finer k-mesh": 0.14, "r²SCAN+rVV10 in VASP": 0.14}, "agreement": "The slab's 4 methods with dispersion agree on the sign, and span 0.03 eV, or 21% of r²SCAN+rVV10's value. RPBE, without dispersion, has the opposite sign to r²SCAN+rVV10.", "zero_point_term_to_add_eV": {"r²SCAN+rVV10": -0.03}}], "rate_constants": {"about": "log₁₀ of rates in s⁻¹ over one saddle at one site, by harmonic transition-state theory. Each takes its method's energies, and r²SCAN+rVV10's quantum vibrations of the atoms that the zero-point terms cover, with those under 50 cm⁻¹ raised to that. The spread is that of the methods with dispersion. It isn't the whole error, since tunnelling, other paths, anharmonic motion and the other atoms' entropy are left out. None is given where a barrier is too low for the theory, or from a molecule that the method binds by under 3kT. They haven't been checked against measurements, and aren't rates of growth or etching.", "tables": [{"of": "From the gas over the saddle. It's for a free site and an ideal gas at 1 Torr, and holds while adsorbed molecules mostly desorb again. None is given where they would mostly fill the site.", "rates": [{"celsius": 400, "log10_per_second": {"r²SCAN+rVV10": -9.9, "CCSD(T) on a cluster": -11.0, "HSE06-D3(BJ)": -9.7, "rev-vdW-DF2": -9.4, "RPBE": -12.6, "ωB97M-V": -10.4}, "spread_in_decades": 1.6}, {"celsius": 600, "log10_per_second": {"r²SCAN+rVV10": -6.6, "CCSD(T) on a cluster": -7.5, "HSE06-D3(BJ)": -6.5, "rev-vdW-DF2": -6.3, "RPBE": -8.8, "ωB97M-V": -7.0}, "spread_in_decades": 1.2}, {"celsius": 800, "log10_per_second": {"r²SCAN+rVV10": -4.6, "CCSD(T) on a cluster": -5.3, "HSE06-D3(BJ)": -4.5, "rev-vdW-DF2": -4.3, "RPBE": -6.3, "ωB97M-V": -4.9}, "spread_in_decades": 1.0}, {"celsius": 1000, "log10_per_second": {"r²SCAN+rVV10": -3.1, "CCSD(T) on a cluster": -3.8, "HSE06-D3(BJ)": -3.1, "rev-vdW-DF2": -2.9, "RPBE": -4.6, "ωB97M-V": -3.4}, "spread_in_decades": 0.9}]}]}, "states": {"about": "All of these are r²SCAN+rVV10's, unless a key names another method. An atom's number is its place in the cell, and a bonded neighbour is any atom within about 1.3 times the sum of the covalent radii, which at a saddle can be a mere contact. Energies count from the surface before the step, with any arriving gas far away. An imaginary wavenumber is from DFT's curvature along a direction that the optimiser's model gave, so its size is a lower limit. Stiff vibrations are the harmonic ones above 1300 cm⁻¹, of the atoms around the reacting bonds alone. Bader's charges are left out where their basins were doubtful, and on a slab with covalent bonds between like atoms, where their signs can mislead. Löwdin's are on another scale, and are too positive by the electrons that their orbitals miss, as their mean shows. A slab's gap and edges are those of the whole thin slab at its k-points, surface states and underside included, so they aren't the material's own. Those points omit Γ, so they can overstate even the slab's gap, and serve only to compare states. Where a molecule has no bound empty level, its LUMO is a state of its box. The dipole is the whole cell's, and is positive where its positive end is on top.", "in_order": [{"state": "the surface before the step", "is": "a minimum", "lengths_Å": {"Si11–Cl159": 2.06}, "bonded_neighbours_Å": {"Si11": "Cl159 2.06, Si27 2.39, Si23 2.39, Si12 2.44", "Cl159": "Si11 2.06"}, "loewdin_charges_e": {"Si11": 0.37, "Cl159": -0.2, "mean of all atoms": 0.04}, "gap_eV": {"r²SCAN+rVV10": 1.49, "HSE06-D3(BJ)": 1.96}, "band_edges_from_the_vacuum_eV": {"r²SCAN+rVV10": {"highest_filled": -6.39, "lowest_empty": -4.89}, "HSE06-D3(BJ)": {"highest_filled": -6.72, "lowest_empty": -4.77}}, "dipole_e_Å": -1.3}, {"state": "the arriving gas", "is": "a molecule of H₂", "lengths_Å": {"H161–H162": 0.74}, "stiff_vibrations_per_cm": [4431], "bonded_neighbours_Å": {"H161": "H162 0.74", "H162": "H161 0.74"}, "loewdin_charges_e": {"H161": 0.04, "H162": 0.04, "mean of all atoms": 0.04}, "homo_lumo_gap_eV": {"r²SCAN+rVV10": 10.91, "HSE06-D3(BJ)": 11.48}}, {"state": "the path's start", "is": "a minimum", "energy_eV": -0.03, "lengths_Å": {"H161–Si11": 4.88, "H162–Cl159": 3.41, "H161–H162": 0.74, "Si11–Cl159": 2.06}, "stiff_vibrations_per_cm": [4419], "bonded_neighbours_Å": {"Si11": "Cl159 2.06, Si27 2.39, Si23 2.39, Si12 2.44", "Cl159": "Si11 2.06", "H161": "H162 0.74", "H162": "H161 0.74"}, "loewdin_charges_e": {"Si11": 0.37, "Cl159": -0.2, "H161": 0.04, "H162": 0.04, "mean of all atoms": 0.04}, "gap_eV": {"r²SCAN+rVV10": 1.49, "HSE06-D3(BJ)": 1.96}, "dipole_e_Å": -1.31}, {"state": "the saddle", "is": "a saddle", "energy_eV": 1.84, "lengths_Å": {"H161–Si11": 1.72, "H162–Cl159": 1.79, "H161–H162": 0.88, "Si11–Cl159": 2.63}, "angles_deg": {"H162–H161–Si11": 84, "Cl159–Si11–H161": 71, "H161–H162–Cl159": 161, "Si11–Cl159–H162": 44}, "imaginary_wavenumber_per_cm": 620, "stiff_vibrations_per_cm": [1403, 2470], "bonded_neighbours_Å": {"Si11": "H161 1.72, H162 1.84, Si23 2.36, Si27 2.36, Si12 2.45, Cl159 2.63", "Cl159": "Si11 2.63", "H161": "H162 0.88, Si11 1.72", "H162": "H161 0.88, Si11 1.84"}, "loewdin_charges_e": {"Si11": 0.36, "Cl159": -0.44, "H161": 0.05, "H162": 0.2, "mean of all atoms": 0.04}, "gap_eV": {"r²SCAN+rVV10": 1.46, "HSE06-D3(BJ)": 1.92}, "dipole_e_Å": -1.24}, {"state": "the path's end", "is": "a minimum", "energy_eV": 0.65, "lengths_Å": {"H161–Si11": 1.49, "H162–Cl159": 1.29, "H161–H162": 2.91, "Si11–Cl159": 4.48}, "stiff_vibrations_per_cm": [2184, 2877], "bonded_neighbours_Å": {"Si11": "H161 1.49, Si27 2.39, Si23 2.39, Si12 2.43", "Cl159": "H162 1.29", "H161": "Si11 1.49", "H162": "Cl159 1.29"}, "loewdin_charges_e": {"Si11": 0.15, "Cl159": -0.2, "H161": -0.02, "H162": 0.26, "mean of all atoms": 0.04}, "gap_eV": {"r²SCAN+rVV10": 1.5, "HSE06-D3(BJ)": 1.96}, "dipole_e_Å": -1.39}, {"state": "the surface after the step", "is": "a minimum", "lengths_Å": {"H161–Si11": 1.49}, "stiff_vibrations_per_cm": [2182], "bonded_neighbours_Å": {"Si11": "H161 1.49, Si27 2.39, Si23 2.39, Si12 2.43", "H161": "Si11 1.49"}, "loewdin_charges_e": {"Si11": 0.15, "H161": -0.02, "mean of all atoms": 0.04}, "gap_eV": {"r²SCAN+rVV10": 1.5, "HSE06-D3(BJ)": 1.97}, "band_edges_from_the_vacuum_eV": {"r²SCAN+rVV10": {"highest_filled": -6.35, "lowest_empty": -4.85}, "HSE06-D3(BJ)": {"highest_filled": -6.69, "lowest_empty": -4.72}}, "dipole_e_Å": -1.25}, {"state": "the leaving gas", "is": "a molecule of HCl", "lengths_Å": {"H162–Cl159": 1.28}, "stiff_vibrations_per_cm": [2970], "bonded_neighbours_Å": {"Cl159": "H162 1.28", "H162": "Cl159 1.28"}, "loewdin_charges_e": {"Cl159": -0.19, "H162": 0.28, "mean of all atoms": 0.05}, "homo_lumo_gap_eV": {"r²SCAN+rVV10": 7.77, "HSE06-D3(BJ)": 8.29}}]}, "structures": {"about": "Positions in Å of the reacting groups and the atoms that hold them, with the vacuum along +z. The slab is periodic in its plane, so two bonded atoms may be printed a cell apart. The minima and saddles are r²SCAN+rVV10's.", "the path's start": "Si11 8.68 7.92 14.77; Si12 11.12 7.92 14.77; Si23 8.03 5.94 13.60; Si27 8.03 9.90 13.59; Cl159 8.01 7.92 16.72; H161 10.14 6.07 19.04; H162 9.41 5.93 19.11", "the saddle": "Si11 8.67 7.92 14.61; Si12 11.12 7.92 14.72; Si23 8.04 5.90 13.56; Si27 8.04 9.93 13.56; Cl159 6.25 7.92 15.64; H161 8.80 7.92 16.33; H162 7.92 7.92 16.29", "the path's end": "Si11 8.68 7.92 14.79; Si12 11.11 7.92 14.77; Si23 8.04 5.95 13.60; Si27 8.04 9.89 13.60; Cl159 6.79 6.84 18.71; H161 8.21 7.92 16.21; H162 6.98 5.88 17.88"}, "run_times": ["relaxations with the learned potential PET-MAD and D3(BJ) (160 atoms): 25 s on 8 vCPUs (AMD EPYC).", "search for the step's paths with the learned potential PET-MAD and D3(BJ) (162 atoms): 1,004 s on 16 vCPUs (AMD EPYC).", "r²SCAN+rVV10 relaxation in our DFT code, with the learned potential PET-MAD choosing the steps, 4 runs (160 to 162 atoms): 69 to 222 s each on 16 vCPUs (AMD EPYC, Intel Xeon).", "r²SCAN+rVV10 single point in our DFT code, with a search for lower electronic states, 7 runs (160 to 162 atoms): 136 to 436 s each on 16 vCPUs (AMD EPYC, Intel Xeon).", "r²SCAN+rVV10 relaxation of a molecule in our DFT code, with the learned potential PET-MAD choosing the steps, 2 runs (2 atoms): 15 to 25 s each on 8 vCPUs (AMD EPYC, Intel Xeon).", "r²SCAN+rVV10 single point of a molecule in our DFT code, with a search for lower electronic states, 4 runs (2 atoms): 18 to 63 s each on 8 vCPUs (AMD EPYC, Intel Xeon).", "r²SCAN+rVV10 search for saddles and their ends in our DFT code, with the learned potential PET-MAD choosing the steps (162 atoms): 709 s on 16 vCPUs (AMD EPYC).", "rev-vdW-DF2 single point of a molecule in our DFT code, with a search for lower electronic states, 2 runs (2 atoms): 9 to 31 s each on 8 vCPUs (AMD EPYC, Intel Xeon).", "RPBE single point of a molecule in our DFT code, with a search for lower electronic states, 2 runs (2 atoms): 6 to 20 s each on 8 vCPUs (AMD EPYC, Intel Xeon).", "HSE06-D3(BJ) single point of a molecule in our DFT code, with a search for lower electronic states, 2 runs (2 atoms): 9 to 28 s each on 8 vCPUs (AMD EPYC, Intel Xeon).", "ωB97M-V single point of a molecule in our DFT code, with a search for lower electronic states, 2 runs (2 atoms): 22 to 65 s each on 8 vCPUs (AMD EPYC, Intel Xeon).", "rev-vdW-DF2 single point in our DFT code, with a search for lower electronic states (160 atoms): 100 s on 16 vCPUs (AMD EPYC).", "RPBE single point in our DFT code, with a search for lower electronic states (160 atoms): 125 s on 16 vCPUs (Intel Xeon).", "HSE06-D3(BJ) single point in our DFT code, with a search for lower electronic states (160 atoms): 942 s on 16 vCPUs (AMD EPYC).", "a run of our DFT code that needed more memory, 2 runs (160 atoms): 719 to 1,736 s each on 16 vCPUs (AMD EPYC, AMD EPYC 9755).", "ωB97M-V single point in our DFT code, with a search for lower electronic states (160 atoms): 1,471 s on 32 vCPUs (AMD EPYC).", "r²SCAN+rVV10 single point in our DFT code, with a search for lower electronic states (160 atoms): 1,027 s on 32 vCPUs (AMD EPYC 9755).", "rev-vdW-DF2 single points on 4 structures in our DFT code, with a search for lower electronic states (162 atoms): 667 s on 16 vCPUs (Intel Xeon).", "RPBE single points on 4 structures in our DFT code, with a search for lower electronic states (162 atoms): 651 s on 16 vCPUs (AMD EPYC 9755).", "HSE06-D3(BJ) single points on 4 structures in our DFT code, with a search for lower electronic states (162 atoms): 2,487 s on 16 vCPUs (AMD EPYC).", "ωB97M-V single points on 4 structures in our DFT code, with a search for lower electronic states (162 atoms): 15,327 s on 32 vCPUs (Intel Xeon).", "r²SCAN+rVV10 single points on 4 structures in our DFT code, with a search for lower electronic states (162 atoms): 3,348 s on 32 vCPUs (AMD EPYC 9755).", "r²SCAN+rVV10 force constants by finite differences in our DFT code, 5 runs (160 to 162 atoms): 731 to 1,479 s each on 16 vCPUs (AMD EPYC, Intel Xeon).", "r²SCAN+rVV10 force constants by finite differences in our DFT code, 2 runs (2 atoms): 22 to 48 s each on 8 vCPUs (AMD EPYC, Intel Xeon).", "single points of a molecule or a capped cluster in HSE06-D3(BJ), ωB97M-V, r²SCAN+rVV10, in a triple-zeta basis, in our DFT code, 7 runs (2 to 16 atoms): 5 to 26 s each on 8 vCPUs (AMD EPYC, Intel Xeon).", "CCSD(T) of a molecule or a capped cluster in a triple-zeta basis, with MP2 in a quadruple-zeta one, in our DFT code, 7 runs (2 to 16 atoms): 5 to 194 s each on 8 vCPUs (AMD EPYC, Intel Xeon)."]}